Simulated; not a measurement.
{"formula": "Ga2Al2As2O9", "space_group": "Pbam", "property": "band gap under pressure", "method": {"name": "r²SCAN, from cells of slightly less and more volume with the shape and atoms relaxed, at 0 K", "program": "dft", "known_error": "In our tests of r²SCAN on nine mostly stiff crystals without moments, the gap's dE/d ln V was on average 1.0 eV from the measured one and its dE/dP 7 meV per GPa, though a soft crystal's error per GPa can be many times that."}, "notes": ["The remaining notes are on the crystal's structure and ground state.", "The gap in r²SCAN is typically 20 to 30% too narrow, by our tests."], "caution": "Some of these results are doubtful; see the notes after them.", "values": {"gap_slope_with_pressure_meV_per_GPa": null, "gap_slope_with_log_volume_eV": null, "least_direct_gap_slope_with_log_volume_eV": null, "hydrostatic_bulk_modulus_GPa": 114}, "structure": {"cell": {"a": 7.787, "b": 7.935, "c": 5.645}, "sites": [["Ga", "4g", 0.1559, 0.3376, 0], ["Al", "4e", 0, 0, 0.245], ["As", "4h", 0.1892, 0.6851, 0.5], ["O", "2c", 0, 0.5, 0], ["O", "4g", 0.1177, 0.8988, 0], ["O", "4h", 0.1354, 0.9082, 0.5], ["O", "8i", 0.1501, 0.1942, 0.2664]], "relaxed_in": "r²SCAN", "starting_structure": "a guess, made by putting other elements into another crystal's structure, and relaxing or resizing it with learned potentials"}, "ground_state": {"method": "r²SCAN", "program": "dft", "energy_above_hull_meV_per_atom": 0, "band_gap_eV": 4.09, "magnetic_order": "none"}, "notes_on_the_results": {"notes": ["With 2% less and more volume (steps of 0.02 in ln V), and the shape and atoms relaxed, the pressure changes by +2.35 and −2.21 GPa, which is a bulk modulus of 114 GPa. Each 1% of volume changes a by 0.42%, b by 0.35% and c by 0.22%.", "The r²SCAN gap changes by −6 meV when squeezed and by −9 meV when stretched. Those make no single slope. The squeezed side alone gives a dE/d ln V of 0.31 eV and the stretched side −0.43, and neither counts as a result.", "The least direct gap changes by +11 meV when squeezed and by −21 meV when stretched. Those make no single slope. The squeezed side alone gives a dE/d ln V of −0.54 eV and the stretched side −1.05, and neither counts as a result."]}, "run_times": {"this_property": ["r²SCAN relaxation in a fixed cell, 6 runs (30 atoms, 120 k-points): from 21 s (3 steps) to 31 s (5 steps) on 16 vCPUs (AMD EPYC), summing to 2.5 min.", "r²SCAN single point with band energies, 3 runs (30 atoms, 24 k-points): from 10 s (bands at 50 k-points) to 12 s (bands at 49 k-points) on 16 vCPUs (AMD EPYC), summing to 33 s.", "Together these used 49 vCPU-minutes."]}}